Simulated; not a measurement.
{"formula": "GeO2", "space_group": "P4_12_12", "property": "phonon spectrum", "method": {"name": "harmonic phonons by finite displacements in r²SCAN", "program": "The DFT code for the forces and phonopy 4.13 for the interpolation, with our own scripts for the force constants and sums", "known_error": "In our tests of r²SCAN on insulators without moments, the highest optical frequency at Γ, without any longitudinal shift, was typically 1.3% from the measured one (91 crystals) and the entropy at 298 K 1.2% (62), with nine in ten within about 6 and 4%, but one soft polar mode was 30% too low."}, "notes": ["The force constants are from frozen waves at 8 distinct wavevectors, on a superlattice that is at least 14 Å across.", "The LO–TO splitting is from Born charges and ε∞ found by perturbation theory with r²SCAN.", "The optical frequencies at Γ are without the shift of the longitudinal modes.", "The sums over the modes are given whether or not the crystal survives to each temperature, and leave out anharmonicity and thermal expansion.", "An instability between the calculated wavevectors could be missed, as could a weak one to a uniform strain.", "The Debye temperature is that of a Debye spectrum with the same mean frequency, and can lie far from the usual one, which rests on the sound waves.", "The dispersion's lines are in the reciprocal axes of the conventional cell, and run from Γ up to the wave that doubles the primitive cell. A point with * is interpolated, which is least sure for the lowest branches, and can make a real mode imaginary. At ζ = 0 the longitudinal modes have their shift for that direction.", "The remaining notes are on the crystal's structure and ground state.", "The gap in r²SCAN is typically 20 to 30% too narrow, by our tests."], "structure": {"cell": {"a": 4.98, "c": 7.11}, "sites": [["Ge", "4a", 0.1742, 0.1742, 0], ["O", "8b", 0.1671, 0.7742, 0.4573]], "relaxed_in": "r²SCAN", "starting_structure": "a calculated one from the Materials Project"}, "values": {"has_imaginary_modes": false, "highest_frequency_cm-1": 963, "optical_frequencies_at_gamma_cm-1": [72, 106, 143, 144, 144, 199, 203, 203, 209, 249, 254, 268, 268, 313, 313, 322, 329, 435, 476, 476, 545, 556, 562, 587, 587, 842, 846, 846, 850, 862, 941, 947, 947], "highest_longitudinal_frequency_at_gamma_cm-1": 963, "frequencies_at_zone_boundary_cm-1": {"R": [46, 46, 47, 47, 138, 138, 174, 174, 190, 190, 202, 202, 250, 250, 280, 280, 288, 288, 317, 317, 460, 460, 543, 543, 563, 563, 587, 587, 846, 846, 853, 853, 934, 934, 952, 952], "X": [55, 55, 95, 95, 119, 119, 142, 142, 205, 205, 220, 220, 247, 247, 266, 266, 301, 301, 318, 318, 464, 464, 537, 537, 574, 574, 576, 576, 845, 845, 855, 855, 938, 938, 950, 950], "M": [57, 57, 66, 66, 161, 161, 170, 170, 191, 191, 195, 195, 262, 262, 263, 263, 291, 291, 297, 297, 512, 512, 518, 518, 577, 577, 585, 585, 846, 846, 852, 852, 944, 944, 946, 946], "Z": [65, 65, 65, 65, 101, 101, 139, 139, 198, 198, 241, 241, 244, 244, 249, 249, 322, 322, 325, 325, 442, 442, 523, 523, 563, 563, 606, 606, 843, 843, 849, 849, 944, 944, 950, 950], "A": [100, 100, 100, 100, 116, 116, 116, 116, 231, 231, 231, 231, 251, 251, 251, 251, 288, 288, 288, 288, 510, 510, 510, 510, 586, 586, 586, 586, 849, 849, 849, 849, 945, 945, 945, 945]}, "dispersion_cm-1": {"(ζ, 0, 0)": {"ζ = 0": [0, 0, 0, 72, 106, 143, 144, 147, 199, 203, 204, 209, 249, 254, 268, 292, 313, 321, 329, 335, 435, 476, 504, 545, 556, 562, 587, 587, 842, 846, 850, 862, 935, 941, 947, 963], "ζ = 1/4*": [34, 48, 56, 91, 110, 134, 138, 157, 173, 206, 206, 229, 250, 256, 265, 288, 296, 315, 319, 329, 449, 473, 514, 552, 558, 567, 583, 584, 843, 846, 851, 860, 935, 942, 945, 960], "ζ = 1/2": [55, 55, 95, 95, 119, 119, 142, 142, 205, 205, 220, 220, 247, 247, 266, 266, 301, 301, 318, 318, 464, 464, 537, 537, 574, 574, 576, 576, 845, 845, 855, 855, 938, 938, 950, 950]}, "(ζ, ζ, 0)": {"ζ = 0": [0, 0, 0, 72, 106, 143, 144, 147, 199, 203, 204, 209, 249, 254, 268, 292, 313, 321, 329, 335, 435, 476, 504, 545, 556, 562, 587, 587, 842, 846, 850, 862, 935, 941, 947, 963], "ζ = 1/4": [48, 51, 78, 97, 118, 129, 142, 151, 186, 191, 219, 233, 242, 250, 259, 286, 294, 304, 317, 320, 468, 494, 508, 548, 562, 572, 583, 585, 844, 845, 851, 858, 938, 945, 945, 955], "ζ = 1/2": [57, 57, 66, 66, 161, 161, 170, 170, 191, 191, 195, 195, 262, 262, 263, 263, 291, 291, 297, 297, 512, 512, 518, 518, 577, 577, 585, 585, 846, 846, 852, 852, 944, 944, 946, 946]}, "(0, 0, ζ)": {"ζ = 0": [0, 0, 0, 72, 106, 143, 144, 144, 203, 203, 209, 212, 249, 254, 268, 268, 313, 313, 321, 333, 435, 476, 476, 545, 556, 587, 587, 610, 842, 846, 846, 850, 941, 947, 947, 954], "ζ = 1/4*": [37, 38, 41, 76, 111, 116, 127, 168, 177, 209, 225, 225, 245, 251, 254, 268, 313, 321, 323, 331, 436, 455, 500, 539, 558, 574, 599, 610, 843, 844, 847, 850, 942, 946, 948, 953], "ζ = 1/2": [65, 65, 65, 65, 101, 101, 139, 139, 198, 198, 241, 241, 244, 244, 249, 249, 322, 322, 325, 325, 442, 442, 523, 523, 563, 563, 606, 606, 843, 843, 849, 849, 944, 944, 950, 950]}}, "density_of_states": {"bin_width_cm-1": 50, "percent_of_modes": [2, 9, 7, 8, 10, 12, 7, 0, 1, 5, 6, 11, 0, 0, 0, 0, 6, 5, 9, 3]}, "mean_frequency_cm-1": 428, "mean_frequency_by_element_cm-1": {"Ge": 300, "O": 492}, "debye_temperature_of_the_mean_frequency_K": 820, "widest_gap_cm-1": 231, "branch_groups": [{"branches": 20, "range_cm-1": [0, 335], "kinetic_energy_percent": {"O": 56, "Ge": 44}}, {"branches": 8, "range_cm-1": [435, 610], "kinetic_energy_percent": {"O": 70, "Ge": 30}}, {"branches": 4, "range_cm-1": [841, 862], "kinetic_energy_percent": {"O": 89, "Ge": 11}}, {"branches": 4, "range_cm-1": [934, 963], "kinetic_energy_percent": {"O": 92}}], "zero_point_energy_meV_per_atom": 79.5, "vibrational_free_energy_meV_per_atom": {"50 K": 79, "100 K": 77, "200 K": 68, "298 K": 51, "600 K": -33, "1000 K": -197}, "vibrational_entropy_J_per_K_mol_atoms": {"50 K": 1.9, "100 K": 5.6, "200 K": 13.0, "298 K": 19.2, "600 K": 33.3, "1000 K": 45.1}, "isochoric_heat_capacity_J_per_K_mol_atoms": {"50 K": 3.3, "100 K": 7.8, "200 K": 13.7, "298 K": 17.4, "600 K": 22.2, "1000 K": 23.9}, "isochoric_specific_heat_at_298_K_J_per_g_K": 0.498, "mean_on_site_force_constant_N_per_m": {"Ge": 608, "O": 315}, "rms_displacement_along_one_axis_at_298_K_Å": {"Ge": 0.093, "O": 0.121}, "rms_displacement_along_one_axis_at_0_K_Å": {"Ge": 0.039, "O": 0.063}, "rms_displacement_by_axis_at_298_K_Å": {"Ge": {"c": 0.091, "perpendicular to c": 0.094}, "O": {"c": 0.109, "perpendicular to c": 0.127}}}, "measured": ["Measured on GeO2 (rutile, P42/mnm): Debye temperature 773.3 K (293 K, from elastic constants, Hill average of single-crystal elastic constants, ultrasonic pulse).", "Measured on GeO2 (amorphous): Debye temperature 307 K (from elastic constants, sound velocities).", "Measured on GeO2 (trigonal, C8 type, P3121): heat capacity 52.09 J/(mol K) (298 K).", "Measured on GeO2 (hexagonal, P3121): heat capacity 12.45 cal/(mol K), or 17.36 J/(K·mol of atoms) (298.15 K).", "Measured on GeO2 (phase not stated): heat capacity 52.11 J/(mol K) (298.15 K).", "Measured on GeO2 (rutile-type, P42/mnm): highest zone-centre phonon 873 cm⁻¹ (300 K, micro-Raman spectroscopy).", "Measured on GeO2 (rutile, P42/mnm): highest zone-centre phonon 870 cm⁻¹ (single crystal, nonpolarized backscattering Raman).", "Measured on GeO2 (tetragonal, P42/mnm): standard entropy 40 J/(mol K) (298 K).", "Measured on GeO2 (tetragonal, P42/mnm): standard entropy 39.71 J/(mol K) (298 K).", "Measured on GeO2 (phase not stated): standard entropy 13.21 cal/(mol K) (298 K)."], "ground_state": {"method": "r²SCAN", "program": "dft", "energy_above_hull_meV_per_atom": 72, "magnetic_order": "none"}, "notes_on_the_results": {"notes": ["The zone's boundary is listed only where a wave doubles the cell. The softest mode there has 56% of its kinetic energy on Ge and 44% on O, and moves the atoms mostly perpendicular to c. O moves furthest.", "The remaining notes are on the crystal's structure and ground state.", "The crystal lies 72 meV per atom above another structure of this formula, one from the Materials Project in space group P4_2/mnm."]}, "run_times": {"this_property": ["r²SCAN single point, 44 runs: from 11 s (12 atoms, 64 k-points) to 29 s (24 atoms, 32 k-points) on 4 vCPUs (AMD EPYC), summing to 17 min.", "r²SCAN single point, 20 runs (48 atoms, 16 k-points): 13 to 26 s each on 16 vCPUs (AMD EPYC), summing to 5.5 min.", "r²SCAN DFPT permittivity and Born charges with their ground state (12 atoms, 64 k-points, further k-points of its own for the field's response): 9 s on 16 vCPUs (AMD EPYC).", "phonopy, phonon spectrum and thermal properties from given force constants (12 atoms): 2 s on 4 vCPUs (AMD EPYC).", "phonopy, phonon density of states from given force constants (12 atoms): 2 s on 4 vCPUs (AMD EPYC).", "phonopy, phonon dispersion from given force constants (12 atoms): 2 s on 4 vCPUs (AMD EPYC).", "Together these used 2.6 vCPU-hours."]}}